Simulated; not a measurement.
{"property": "segregation of a dopant, solute or vacancy to a planar fault", "host": "Ru", "host_structure": "hcp", "fault": "I2 stacking fault on (0 0 0 1)", "guest": "Y on a site of Ru", "series": ["Guests on sites of Ru at the I2 stacking fault on (0 0 0 1) in hcp Ru"], "definition": "A segregation energy is that of the cell with the guest at a site, less that with it at the reference, 11.8 Å from the fault's middle. A negative one means that the fault binds the guest.", "method": "r²SCAN, with plane waves and PAW, in a fixed periodic cell of 144 sites, in which the faults lie 26 Å apart and the guest 9.4 Å from its images. The learned potential PET-MAD, which knows no charge, relaxed 15 starts, with the guest or its neighbours pushed off each site. r²SCAN relaxed every atom, from each ideal site, keeping each start's symmetry. The plane waves faded out smoothly about a cutoff of 450 eV, with Gaussian smearing of 0.2 eV, and energies are taken to zero width. It was relaxed on 4×4×1 k-points, and its energy is on 7×7×2. The DFT code's search for lower electronic states ran on each final structure, on the coarser mesh, and included magnetic ones. PBEsol and RPBE repeated the main sites as single points on r²SCAN's structures, at 360 and 360 eV. The structures were scaled by 0.996 for PBEsol and 1.011 for RPBE, which brings the pure host to that functional's own volume. There is no spin–orbit coupling, and no vibration or temperature. Neighbours are listed out to 3.22 Å, or to 1.22 times the nearest one's distance if that is more.", "known_errors": "No segregation energy has been checked directly. The changes that they imply in an intrinsic fault's energy missed their check against four measured alloys of Cu and Ag, with 5 to 10% of solute: all fell, as measured, but the median error was 75% (8 mJ/m²), and the three of Cu fell too far. Wider or longer cells, or denser k-meshes, moved the energies of ten substitutional solutes in nonmagnetic elemental metals by 0.005 eV (5%) on average, and at most by 0.02. Larger cells weren't tried in compounds. A search with three times the starts and no symmetry changed one of 13 cases drawn at random, none of them an interstitial, by over 0.01 eV. That was Ni in TiN, by 0.06, which can leave its site in several directions. A metal's expansion is an estimate, corrected by the finer mesh's stress and a guessed stiffness, and can differ by 0.05 Å from its relaxed structure's.", "doubts": ["Some of these results are doubtful; see the notes after them."], "segregation_energy_on_the_site_nearest_the_fault's_middle_eV": {"r2SCAN": -1.027, "PBEsol": -0.945, "RPBE": -0.934}, "agreement": "The methods agree on the sign. They span 0.093, or 10% of their mean size.", "sites": [{"height_ang": -1.11, "segregation_energy_eV": {"r2SCAN": -1.027, "PBEsol": -0.945, "RPBE": -0.934}, "r2SCAN": {"without_the_guest": {"stacking": "cubic", "neighbours_ang": "3 Ru at 2.643, 6 Ru at 2.704, 3 Ru at 2.720", "bader_charge_e": -0.01}, "neighbours_ang": "2 Ru at 2.791, 2 Ru at 2.802, 2 Ru at 2.813, 2 Ru at 2.830, 4 Ru at 2.835", "move_off_the_site_ang": 0.09, "bader_charge_e": 1.52, "segregation_on_the_coarser_mesh_eV": -1.028}}, {"height_ang": -3.25, "segregation_energy_eV": {"r2SCAN": -0.235, "PBEsol": -0.205, "RPBE": -0.209}, "r2SCAN": {"without_the_guest": {"stacking": "hexagonal", "neighbours_ang": "3 Ru at 2.627, 3 Ru at 2.643, 6 Ru at 2.704", "bader_charge_e": 0.01}, "neighbours_ang": "1 Ru at 2.749, 2 Ru at 2.758, 6 Ru at 2.781, 3 Ru at 2.795", "move_off_the_site_ang": 0.09, "bader_charge_e": 1.48, "segregation_on_the_coarser_mesh_eV": -0.247}}, {"height_ang": -5.36, "segregation_energy_eV": {"r2SCAN": 0.044}, "r2SCAN": {"without_the_guest": {"stacking": "hexagonal", "neighbours_ang": "3 Ru at 2.627, 3 Ru at 2.648, 6 Ru at 2.704", "bader_charge_e": 0.0}, "neighbours_ang": "3 Ru at 2.738, 3 Ru at 2.753, 6 Ru at 2.784", "move_off_the_site_ang": 0.01, "bader_charge_e": 1.46, "segregation_on_the_coarser_mesh_eV": 0.023}}, {"height_ang": -9.63, "segregation_energy_eV": {"r2SCAN": -0.031}, "r2SCAN": {"without_the_guest": {"stacking": "hexagonal", "neighbours_ang": "6 Ru at 2.643, 6 Ru at 2.704", "bader_charge_e": 0.0}, "neighbours_ang": "3 Ru at 2.752, 3 Ru at 2.757, 6 Ru at 2.784", "move_off_the_site_ang": 0.01, "bader_charge_e": 1.47, "segregation_on_the_coarser_mesh_eV": -0.044}}, {"height_ang": -11.76, "role": "the reference", "stands_at_eV": 0.0, "r2SCAN": {"without_the_guest": {"stacking": "hexagonal", "neighbours_ang": "6 Ru at 2.641, 6 Ru at 2.704", "bader_charge_e": 0.0}, "neighbours_ang": "3 Ru at 2.749, 3 Ru at 2.755, 6 Ru at 2.783", "move_off_the_site_ang": 0.01, "bader_charge_e": 1.47}}], "change_in_the_fault's_energy_for_each_percent_of_those_sites_mJ_per_m2": {"about": "It's an estimate for dilute guests spread at random, with no segregation. One part sums the energies on the 6 atomic planes of Ru nearest the fault, and is uncertain by about 4.7, from the reference alone. The other is from the fault's own stress, as each per cent changes the lattice by +0.245%, taken as alike along all axes.", "r2SCAN": -53.1, "its_parts": {"from_the_sites": -61.6, "from_the_lattice": 8.5}}, "relaxation_volume_at_the_reference_from_the_cell's_pressure_r2SCAN_ang3": 9.9, "clean_fault_r2SCAN": {"energy_mJ_per_m2": 661, "expansion_along_the_normal_ang": 0.08, "volume_for_each_site_ang3": 13.54}, "perfect_crystal_r2SCAN": {"space_group": "P6_3/mmc (194)", "unstrained_cell_to_which_the_indices_refer": {"a_ang": 2.704, "b_ang": 2.704, "c_ang": 4.263, "alpha": 90.0, "beta": 90.0, "gamma": 120.0}, "bulk_modulus_at_fixed_shape_and_sites_GPa": 338}, "structures_r2SCAN": {"about": "The atoms are those nearest the guest, in Å from it, with z along the fault's normal.", "cell_ang": [[8.113, -4.684, 0.0], [0.0, 9.368, 0.0], [-1.352, -0.781, 25.654]], "at_a_height_of_-1.11_ang": ["Y 0.000 0.000 0.000", "Ru 0.023 -1.650 2.251", "Ru -1.418 0.845 2.251", "Ru 1.451 0.838 2.244", "Ru -1.373 -0.793 -2.311", "Ru 0.014 1.609 -2.307", "Ru 1.401 -0.792 -2.307", "Ru -1.422 -2.446 -0.086", "Ru -2.829 -0.009 -0.086", "Ru 1.408 2.459 -0.087", "Ru 2.834 -0.010 -0.087", "Ru 1.433 -2.445 -0.085", "Ru -1.401 2.463 -0.085", "Ru -2.637 -1.523 2.114", "Ru 2.676 -1.525 2.112", "Ru 0.017 3.080 2.112", "Ru 0.014 -3.085 -2.218", "Ru -2.664 1.555 -2.218", "Ru 2.695 1.556 -2.223", "Ru 0.013 0.008 -4.354", "Ru -1.349 -0.779 4.296", "Ru 0.011 1.575 4.297", "Ru 1.370 -0.778 4.297", "Ru -1.306 -3.881 2.149", "Ru -4.014 0.810 2.149", "Ru 1.348 -3.882 2.146", "Ru -2.688 3.108 2.146", "Ru 4.059 2.343 -0.110", "Ru 0.005 4.688 -0.110", "Ru 4.062 -2.340 -0.110"], "at_the_reference": ["Y 0.000 0.000 0.000", "Ru 1.400 0.808 2.223", "Ru 0.000 -1.618 2.223", "Ru -1.401 0.809 2.223", "Ru 1.394 0.805 -2.234", "Ru -0.003 -1.617 -2.232", "Ru -1.402 0.806 -2.232", "Ru -1.393 -2.409 -0.007", "Ru -2.782 -0.002 -0.007", "Ru 1.390 2.412 -0.006", "Ru 2.784 -0.002 -0.006", "Ru 1.394 -2.409 -0.006", "Ru -1.389 2.412 -0.006", "Ru 2.689 -1.555 2.124", "Ru -0.002 3.106 2.124", "Ru -2.692 -1.554 2.123", "Ru 2.684 -1.556 -2.136", "Ru -0.005 3.102 -2.136", "Ru -2.694 -1.556 -2.137", "Ru 0.001 0.001 4.262", "Ru -0.004 -0.002 -4.270", "Ru -1.349 -3.910 2.147", "Ru 1.348 -3.910 2.147", "Ru -4.061 0.787 2.147", "Ru -2.713 3.123 2.147", "Ru 2.707 3.121 -2.158", "Ru 4.056 0.784 -2.158", "Ru 1.345 -3.913 -2.158", "Ru -2.716 3.121 -2.158", "Ru 0.001 -4.682 -0.006"]}, "notes_on_the_results": {"doubts": ["The two farthest sites differ by 0.031 eV, or 3% of the largest energy near the fault, so the reference is that uncertain."]}, "run_times": ["r²SCAN relaxation of the perfect crystal, in the DFT code (2 atoms): 19 s on 8 vCPUs (AMD EPYC).", "r²SCAN relaxation of a fault, with single points of it and of the perfect crystal, in the DFT code (12 atoms): 246 s on 16 vCPUs (AMD EPYC).", "a search of a guest's sites and forms on the learned potential PET-MAD (144 atoms): 37 s on 16 vCPUs (Intel Xeon).", "r²SCAN runs of the wide cell without a guest, in the DFT code, 2 runs (144 atoms): 148 to 395 s each on 16 vCPUs (AMD EPYC).", "r²SCAN relaxation and single point of a guest at one site, in the DFT code, 5 runs (144 atoms): 2,057 to 2,571 s each on 16 vCPUs (AMD EPYC).", "PBEsol search for the perfect crystal's volume, in the DFT code (2 atoms): 7 s on 8 vCPUs (AMD EPYC).", "PBEsol single points on r²SCAN's structures, in the DFT code, 3 runs (144 atoms): 830 to 860 s each on 16 vCPUs (AMD EPYC).", "RPBE search for the perfect crystal's volume, in the DFT code (2 atoms): 9 s on 8 vCPUs (AMD EPYC).", "RPBE single points on r²SCAN's structures, in the DFT code, 3 runs (144 atoms): 837 to 1,019 s each on 16 vCPUs (AMD EPYC)."]}